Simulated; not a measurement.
{"formula": "CaLaCrWO6", "space_group": "Pc", "property": "surface energy and band edges", "of": {"face": "(0 0 1)", "terminations": ["CaLaO2, with 2 O at 1.60 Å beneath it as cut", "2 O, with CrW at 0.34 Å beneath it as cut"]}, "method": {"name": "r²SCAN+U (U = 1 eV on Cr and 3 eV on W) on a slab", "program": "dft"}, "notes": ["The cut breaks 9.7 Ca–O (2.38 to 2.73 Å), 9.7 La–O (2.43 to 2.77 Å), 3.2 Cr–O (1.98 Å) and 3.2 W–O (2.00 Å) bonds per nm², for the two new faces together.", "The slab's two sides differ, so its energy and stress are their means, and any pair of numbers is in the order of the terminations.", "With a U, the d or f electrons at a face may have several states, and no other was sought.", "The slab is bare and stoichiometric. A learned potential (PET-OMat) chose its cut.", "The values leave out spin–orbit coupling.", "The remaining notes are on the crystal's structure and ground state.", "The gap in r²SCAN+U may be too narrow, but a U on Mo or W can also open a gap in a crystal that is really a metal.", "The magnetic orders were compared without spin–orbit coupling, which is strong on W, and can change which is lowest.", "r²SCAN+U can choose the wrong magnetic order, or give one to a crystal that really has none."], "caution": "Some of these results are doubtful; see the notes after them.", "values": {"mean_surface_energy_J_per_m2": null, "ionisation_energy_eV": null, "electron_affinity_eV": null}, "structure": {"cell": {"a": 5.516, "b": 5.611, "c": 9.573, "beta": 125.83}, "sites": [["Ca", "2a", 0, 0.2012, 0], ["La", "2a", 0.4799, 0.288, 0.5045], ["Cr", "2a", 0.7369, 0.2498, 0.2512], ["W", "2a", 0.2386, 0.2502, 0.7524], ["O", "2a", 0.0652, 0.0363, 0.2915], ["O", "2a", 0.3999, 0.4574, 0.2082], ["O", "2a", 0.4893, 0.0309, 0.707], ["O", "2a", 0.5773, 0.2659, 1.003], ["O", "2a", 0.909, 0.227, 0.4996], ["O", "2a", 0.9831, 0.4636, 0.7997]], "relaxed_in": "r²SCAN+U (U = 1 eV on Cr and 3 eV on W)", "starting_structure": "a calculated one from the Alexandria database", "slab": {"atoms": 60, "thickness_A": 23.3, "surface_cell": {"a": 5.52, "b": 5.61, "gamma": 90.0}}}, "ground_state": {"method": "r²SCAN+U", "program": "dft", "energy_above_hull_meV_per_atom": 74, "magnetic_order": "ferrimagnetic"}, "notes_on_the_results": {"notes": ["Those differ slightly, which adds to the error of any difference between the runs, and can by itself fail a check.", "As cut, the slab has an electric field inside, from a polar cut or from charge that passes between its sides, and it wasn't relaxed. Another termination of this face needn't have one. Such a field tilts a slab's levels, and makes its energy depend on its thickness. So its figures are unreliable, and none is given as a value.", "The remaining notes are on the crystal's structure and ground state.", "The lowest calculated mixture of competing phases rests on the fitted energy of W, with which that metal's compounds are usually off by 0.1 eV for each of its atoms, and seldom by over 0.3. Alloys and other metal-rich compounds of W are left out in r²SCAN+U, and one of them might lower the mixture.", "In rougher runs, whose k-points may differ, another magnetic order lies only 2.5 meV per Cr or W atom above the one that is given, and has a gap in r²SCAN+U that is about 0.5 eV wider."], "on_the_method": {"known_error": "None applies, since it gives no value."}}, "run_times": {"this_property": ["The learned potential PET-OMat, first guess at the structure, which DFT may not use (20 atoms): 13 s on 4 vCPUs (Intel Xeon).", "The learned potential PET-OMat, screening and relaxations of candidate slabs, 4 runs (at most 96 atoms): from 84 s (1 face) to 5.3 min (14 faces) on 16 vCPUs, summing to 11 min.", "r²SCAN+U single point, 22 runs (spin-polarised): from 14 s (20 atoms, 60 k-points) to 48 min (60 atoms, 100 k-points, cell with vacuum) on 16 vCPUs, summing to 2.1 h.", "r²SCAN+U single point, 2 runs (100 atoms, 60 k-points, spin-polarised, cell with vacuum): 23 to 24 min each on 32 vCPUs (Intel Xeon).", "r²SCAN+U single point, 2 runs (spin-polarised, cell with vacuum): 2.2 h (60 atoms, 100 k-points) and 3.4 h (100 atoms, 60 k-points) on 32 vCPUs (Intel Xeon).", "r²SCAN+U single point (100 atoms, 12 k-points, spin-polarised, cell with vacuum): 52 min on 16 vCPUs (AMD EPYC).", "r²SCAN+U relaxation in a fixed cell, 12 runs (spin-polarised): from 53 s (20 atoms, 60 k-points, 6 steps) to 14 min (60 atoms, 28 k-points, cell with vacuum, 6 steps) on 16 vCPUs (Intel Xeon), summing to 57 min.", "r²SCAN+U relaxation in a fixed cell (100 atoms, 28 k-points, spin-polarised, cell with vacuum, 11 steps): 46 min on 32 vCPUs (Intel Xeon).", "r²SCAN+U single point with band energies, 2 runs (60 atoms, bands at 29 k-points, spin-polarised, cell with vacuum): 2.1 min (12 k-points) and 6.8 min (20 k-points) on 16 vCPUs.", "r²SCAN+U single point with band energies (20 atoms, 36 k-points, bands at 1 k-point, spin-polarised): 22 s on 4 vCPUs (Intel Xeon).", "HSE06 single point with band energies, 2 runs (20 atoms, 36 k-points, bands at 4 k-points, spin-polarised): 83 s to 1.9 min each on 16 vCPUs (Intel Xeon).", "PBEsol+U single point, 2 runs (20 atoms, 12 k-points, spin-polarised): 16 to 18 s each on 4 vCPUs (AMD EPYC).", "PBEsol+U search for the lowest filling of the orbitals (20 atoms, 12 k-points, spin-polarised, light settings): 2.3 min on 4 vCPUs (AMD EPYC).", "HSE06 single point, 2 runs (40 atoms, spin-polarised, cell with vacuum): 53 min (9 k-points) and 70 min (6 k-points) on 16 vCPUs (Intel Xeon).", "HSE06 single point, unfinished (60 atoms, 12 k-points, spin-polarised, cell with vacuum): 20 h on 16 vCPUs (Intel Xeon).", "Together these used 649 vCPU-hours.", "These runs were for 7 cuts of its faces together."]}}